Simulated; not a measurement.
{"material": "ZrO2 with Ge on 6.25% of the cation sites and Ce on 6.25% of the cation sites, stress-free", "series": ["Fluorite oxides with 2 Ge on cation sites and 2 Ce on cation sites, in a cell of 32 formula units, stress-free: the host changes", "ZrO2 with n Ge on cation sites and n Ce on cation sites, in a cell of 32 formula units, stress-free: the number n changes", "ZrO2 with 2 Ge on cation sites and 2 X on cation sites, in a cell of 32 formula units, stress-free: the element X changes"], "method": "Plane-wave PAW DFT in our DFT code, with static nuclei, in a neutral periodic cell of 32 formula units, Zr28Ge2Ce2O64. Structures were searched with the learned potential PET-MAD, which also proposed the steps, and relaxed on r²SCAN+rVV10's forces at the k-point (¼, ¼, ¼). Values in r²SCAN, PBEsol and LDA are each relaxed again in that functional, on its own lattice, and HSE06's are single points on the r²SCAN+rVV10 structures. Energies, gaps and charges are taken on four k-points that include Γ, after a search for lower electronic states, which also tries spin in the main method, and in the others if the gap is narrow. A gap is between the last filled and the first empty level there, a defect's included. The smooth cutoff is centred at 570 eV, or 510 eV in HSE06. The cell's edges are free and its angles held, but for the monoclinic phase's own. The polar phase's long axis is a, its polar and spacer layers alternate along b, and its polar axis is c. Space groups are those of the pure oxides. Each phase was tested for a plateau by relaxing its atoms further, towards 0.001 eV/Å, and then its cell if they moved, and any fall of over 0.5 meV per formula unit was kept. The cations are in one fixed quasi-random arrangement. Coordinations are Hoppe's effective ones, with their weighted bond lengths. The search for the tetragonal phase leans against forms in which Hf and Zr lose their eighth bond, and of two searches for a sevenfold phase, one that keeps it whole is preferred to one that half collapses. Two cells' levels are lined up by the mean electrostatic potential at their O atoms. There is no vibrational, surface or interface energy.", "known_errors": ["The checks against measurements give mean differences, for r²SCAN+rVV10 unless another method is named. Our marks were set beforehand. A value's is in brackets, and changes between compositions or stresses have to be within 50% of their size, with 80% going the right way.", "The polar phase's lattice constants, against measured ones of HfO2 with Ce, Y or Zr and of ZrO2: 0.6% off on 16 values (mark 1%). This met our marks.", "The HSE06 gap, against a film of Hf0.5Zr0.5O2: 6% too high on 1 value (mark 10%). This met our marks.", "The tetragonal phase's energy over the monoclinic's at 0 K, against the heats of that change in hot HfO2 and ZrO2: 28% too high on 2 values (mark 30%); the change is 98% off. This missed our marks.", "Whether the dopants with which one lab found a high remanent polarisation (Y, La, Sr, Ba, Nd, Sm and Er) favour polar over monoclinic HfO2, at 6.25%, more than those with a low one (Al, Ga, In, Mg, Co and Ni): 42 of 42 pairs go the right way. This met our marks. The order within either group wasn't tested.", "Which way HfO2's phases move with more Y, Sr, Ba, Mg or Ce, against experiment: 5 of 6 go the right way. This met our marks. The wrong one is Mg's.", "Other dopants weren't checked, nor the effects of vacancies or strain.", "VASP's r²SCAN+rVV10 differs by 6% on 23 energies (of 36 meV per formula unit on average).", "In undoped crystals, on 33 energies (of 47 meV per formula unit on average), the differences from the RPA are 6% for r²SCAN+rVV10, 33% for r²SCAN, 13% for PBEsol, 35% for LDA and 50% for HSE06.", "A doped cell's stress-free phases are searched twice, the second time harder. So a lower form may remain.", "Another quasi-random arrangement of the dopants changed 84 energies between phases by 24% on average, and 28 meV per formula unit at most."], "doubts": ["Some of these results are doubtful; see the notes after them."], "energy_over_the_polar_phase_meV_per_formula_unit": {"antipolar orthorhombic (Pbca)": {"r²SCAN+rVV10": 13.1, "PBEsol": 12.8, "LDA": 6.8, "HSE06": 28.4, "methods_agree_on_the_sign": "yes among these, but the polar phase isn't kept in r²SCAN"}, "tetragonal (P4₂/nmc)": {"r²SCAN+rVV10": -57.4, "PBEsol": -53.4, "LDA": -75.2, "HSE06": -46.5, "methods_agree_on_the_sign": "yes among these, but the polar phase isn't kept in r²SCAN"}}, "lowest_of_these": {"r²SCAN+rVV10": "tetragonal", "PBEsol": "tetragonal", "LDA": "tetragonal", "HSE06": "tetragonal"}, "r²SCAN+rVV10_over_the_polar_phase_in_two_other_quasi_random_arrangements_searched_once_meV_per_formula_unit": ["no polar phase was found", {"monoclinic": -21.3, "antipolar": 23.3, "tetragonal": -36.9}], "changes": {"from": "ZrO2, stress-free", "the antipolar orthorhombic (Pbca) phase's energy over the polar phase's, in meV per formula unit": {"r²SCAN+rVV10": 26.9, "PBEsol": 24.0, "LDA": 20.0, "HSE06": 35.8, "methods_agree_on_the_sign": "yes among these, but the polar phase isn't kept in r²SCAN"}, "the tetragonal (P4₂/nmc) phase's energy over the polar phase's, in meV per formula unit": {"r²SCAN+rVV10": -84.2, "PBEsol": -79.4, "LDA": -85.3, "HSE06": -78.2, "methods_agree_on_the_sign": "yes among these, but the polar phase isn't kept in r²SCAN"}, "the polar phase's gap, in eV": {"r²SCAN+rVV10": -2.02, "PBEsol": -1.77, "LDA": -1.75, "HSE06": -1.53, "methods_agree_on_the_sign": "yes among these, but the polar phase isn't kept in r²SCAN"}, "the polar phase's last filled and first empty levels, in eV": {"HSE06": [0.0, -1.53]}}, "phases": {"polar orthorhombic (Pca2₁)": {"search": "PET-MAD relaxed 51 starts, of which 47 kept this phase, and r²SCAN+rVV10 refined 2.", "r²SCAN+rVV10": {"a_b_c_A": [5.307, 5.08, 5.093], "volume_per_cation_site_A3": 34.33, "by_element": {"Ge": {"coordination": 5.2, "bond_A": 1.91, "bader_charge_e": 2.5}, "Zr": {"coordination": 6.4, "bond_A": 2.134, "bader_charge_e": 2.69}, "Ce": {"coordination": 6.6, "bond_A": 2.256, "bader_charge_e": 2.42}, "O": {"coordination": 3.1, "bond_A": 2.119, "bader_charge_e": -1.33}}, "mean_anion_shifts_from_fluorite_A": {"tetragonal_along_a": 0.375, "polar_along_c": 0.215, "antipolar_along_c": 0.233}, "rms_shift_from_the_pure_phase_A": 0.18}, "PBEsol": {"a_b_c_A": [5.29, 5.068, 5.082]}, "LDA": {"a_b_c_A": [5.235, 5.034, 5.046]}, "gap_eV": {"r²SCAN+rVV10": 2.38, "PBEsol": 2.1, "LDA": 2.15, "HSE06": 3.99}}, "monoclinic (P2₁/c)": {"search": "PET-MAD relaxed 51 starts, of which 51 kept this phase, and r²SCAN+rVV10 refined 2.", "not_found": "In r²SCAN+rVV10 it distorted past our own limits for counting it as that phase. It ended 0.31 Å rms from the pure monoclinic phase, with 2 atoms over 0.7 Å from its sites, and 47% of the way to the tetragonal phase. That end lies at -21.2 meV per formula unit from the polar phase."}, "antipolar orthorhombic (Pbca)": {"search": "PET-MAD relaxed 51 starts, of which 51 kept this phase, and r²SCAN+rVV10 refined 2.", "r²SCAN+rVV10": {"a_b_c_A": [5.249, 5.049, 5.092], "volume_per_cation_site_A3": 33.74, "by_element": {"Ge": {"coordination": 5.8, "bond_A": 1.952, "bader_charge_e": 2.49}, "Zr": {"coordination": 6.8, "bond_A": 2.148, "bader_charge_e": 2.69}, "Ce": {"coordination": 6.6, "bond_A": 2.264, "bader_charge_e": 2.41}, "O": {"coordination": 3.3, "bond_A": 2.134, "bader_charge_e": -1.33}}}, "r²SCAN": {"a_b_c_A": [5.26, 5.063, 5.107]}, "PBEsol": {"a_b_c_A": [5.239, 5.04, 5.082]}, "LDA": {"a_b_c_A": [5.2, 5.005, 5.042]}, "gap_eV": {"r²SCAN+rVV10": 2.23, "r²SCAN": 2.2, "PBEsol": 1.98, "LDA": 2.02, "HSE06": 3.83}, "last_filled_and_first_empty_levels'_shifts_from_the_polar_phase_eV": {"HSE06": [0.15, -0.01]}}, "tetragonal (P4₂/nmc)": {"search": "PET-MAD relaxed 51 starts, of which 51 kept this phase, and r²SCAN+rVV10 refined 4.", "r²SCAN+rVV10": {"a_b_c_A": [5.135, 5.136, 5.103], "volume_per_cation_site_A3": 33.65, "by_element": {"Ge": {"coordination": 4.0, "bond_A": 1.791, "bader_charge_e": 2.48}, "Zr": {"coordination": 6.9, "bond_A": 2.16, "bader_charge_e": 2.7}, "Ce": {"coordination": 7.8, "bond_A": 2.305, "bader_charge_e": 2.43}, "O": {"coordination": 3.2, "bond_A": 2.119, "bader_charge_e": -1.33}}, "rms_shift_from_the_pure_phase_A": 0.22, "share_of_Hf_and_Zr_with_eight_bonds_of_those_that_vacancies_allow": 1}, "r²SCAN": {"a_b_c_A": [5.148, 5.15, 5.113]}, "PBEsol": {"a_b_c_A": [5.12, 5.121, 5.091]}, "LDA": {"a_b_c_A": [5.077, 5.078, 5.055]}, "gap_eV": {"r²SCAN+rVV10": 2.6, "r²SCAN": 2.54, "PBEsol": 2.31, "LDA": 2.4, "HSE06": 4.1}, "last_filled_and_first_empty_levels'_shifts_from_the_polar_phase_eV": {"HSE06": [-0.1, 0.0]}}, "non-polar orthorhombic (Pbcn)": {"search": "PET-MAD relaxed 27 starts, of which 0 kept this phase, and r²SCAN+rVV10 refined 2.", "not_found": "In r²SCAN+rVV10 it relaxed to a structure nearer to the tetragonal phase. It ended 0.22 Å rms from the pure tetragonal phase, with 0 atoms over 0.7 Å from its sites, and 17% of the way to the polar phase. That end lies at -57.4 meV per formula unit from the polar phase."}}, "r²SCAN+rVV10_structure_of_the_polar_phase": {"cell_A": [[10.615, 0.0, 0.0], [0.0, 10.159, 0.0], [0.0, 0.0, 10.186]], "fractional_positions": {"Ge": "0.0287 0.9944 0.0118; 0.5223 0.4932 0.5056", "Zr": "0.0147 0.0116 0.4944; 0.9852 0.2340 0.2377; 0.9806 0.2412 0.7529; 0.0133 0.5115 0.9974; 0.0040 0.5030 0.5079; 0.9826 0.7417 0.2502; 0.9901 0.7523 0.7551; 0.2414 0.0089 0.2494; 0.2295 0.0070 0.7537; 0.2613 0.2437 0.9993; 0.2642 0.2440 0.5055; 0.2340 0.5056 0.7443; 0.2642 0.7396 0.0000; 0.2566 0.7479 0.4995; 0.5096 0.0058 0.9994; 0.5140 0.0149 0.4940; 0.4899 0.2443 0.2468; 0.4857 0.2467 0.7485; 0.5144 0.5054 0.9981; 0.4843 0.7431 0.2540; 0.7349 0.0039 0.2432; 0.7326 0.0136 0.7464; 0.7597 0.2449 0.9959; 0.7680 0.2423 0.4919; 0.7333 0.5035 0.2546; 0.7448 0.5094 0.7503; 0.7624 0.7472 0.0040; 0.7658 0.7513 0.5063", "Ce": "0.2355 0.5020 0.2578; 0.4924 0.7424 0.7441", "O": "0.1428 0.1353 0.1242; 0.1134 0.1477 0.3752; 0.1374 0.1459 0.6317; 0.0871 0.1225 0.8842; 0.0690 0.3950 0.1607; 0.1724 0.4063 0.4451; 0.0657 0.4092 0.6815; 0.1768 0.4021 0.9188; 0.1296 0.6490 0.1248; 0.0947 0.6400 0.3836; 0.1407 0.6445 0.6292; 0.1143 0.6427 0.8759; 0.0668 0.9098 0.1697; 0.1767 0.9091 0.4166; 0.0714 0.9076 0.6663; 0.1728 0.9051 0.9286; 0.3919 0.1072 0.1267; 0.3645 0.1231 0.3742; 0.3890 0.1096 0.6250; 0.3510 0.1130 0.8745; 0.3277 0.3367 0.1663; 0.4257 0.3706 0.4186; 0.3188 0.3407 0.6774; 0.4288 0.3447 0.9221; 0.3933 0.6145 0.1169; 0.3405 0.6440 0.3578; 0.3954 0.5952 0.5966; 0.3615 0.6042 0.8694; 0.3196 0.8480 0.1687; 0.4254 0.8595 0.4187; 0.3159 0.8476 0.6702; 0.4184 0.8498 0.9220; 0.6393 0.1391 0.1218; 0.6157 0.1416 0.3707; 0.6384 0.1520 0.6227; 0.5993 0.1348 0.8727; 0.5747 0.4022 0.1644; 0.6711 0.4013 0.4246; 0.5663 0.4126 0.6621; 0.6729 0.3971 0.9068; 0.6410 0.6432 0.1359; 0.5835 0.6182 0.3856; 0.6529 0.6378 0.6266; 0.6195 0.6353 0.8845; 0.5719 0.9028 0.1654; 0.6755 0.8993 0.4101; 0.5783 0.9118 0.6553; 0.6727 0.8991 0.9123; 0.9005 0.0990 0.0990; 0.8643 0.1071 0.3623; 0.8878 0.1124 0.6155; 0.8395 0.1350 0.8547; 0.8177 0.3360 0.1726; 0.9257 0.3484 0.4092; 0.8258 0.3556 0.6560; 0.9212 0.3575 0.9160; 0.8863 0.6024 0.1299; 0.8475 0.6147 0.3802; 0.8950 0.6188 0.6321; 0.8647 0.6227 0.8789; 0.8200 0.8412 0.1749; 0.9289 0.8493 0.4232; 0.8242 0.8514 0.6752; 0.9316 0.8677 0.9302"}}, "notes_on_the_results": {"doubts": ["In r²SCAN, the polar phase relaxed to a structure nearer to the tetragonal phase. It ended 0.22 Å rms from the pure tetragonal phase, with 0 atoms over 0.7 Å from its sites, and 17% of the way to the monoclinic phase."]}, "run_times": ["one phase's search with PET-MAD, and its r²SCAN+rVV10 relaxations in our DFT code, 20 runs (96 atoms): 153 to 982 s each on 8 vCPUs (AMD EPYC, AMD EPYC 9755, Intel Xeon, Intel Xeon 6975P-C).", "tighter r²SCAN+rVV10 relaxations of the phases in our DFT code, 10 runs (96 atoms): 46 to 82 s each on 8 vCPUs (AMD EPYC 9755).", "r²SCAN+rVV10 single points in our DFT code, with a search for lower electronic states and Bader charges (96 atoms): 1,206 s on 8 vCPUs (AMD EPYC 9755).", "the phases, bands and saddle relaxed again in r²SCAN, in our DFT code, with steps from PET-MAD (96 atoms): 370 s on 8 vCPUs (AMD EPYC 9755).", "tighter r²SCAN relaxations of the phases in our DFT code (96 atoms): 106 s on 8 vCPUs (AMD EPYC 9755).", "r²SCAN single points in our DFT code, with a search for lower electronic states (96 atoms): 209 s on 8 vCPUs (AMD EPYC 9755).", "the phases, bands and saddle relaxed again in PBEsol, in our DFT code, with steps from PET-MAD (96 atoms): 113 s on 8 vCPUs (AMD EPYC 9755).", "tighter PBEsol relaxations of the phases in our DFT code (96 atoms): 117 s on 8 vCPUs (AMD EPYC 9755).", "PBEsol single points in our DFT code, with a search for lower electronic states (96 atoms): 181 s on 8 vCPUs (AMD EPYC 9755).", "the phases, bands and saddle relaxed again in LDA, in our DFT code, with steps from PET-MAD (96 atoms): 124 s on 8 vCPUs (AMD EPYC 9755).", "tighter LDA relaxations of the phases in our DFT code (96 atoms): 151 s on 8 vCPUs (AMD EPYC 9755).", "LDA single points in our DFT code, with a search for lower electronic states (96 atoms): 158 s on 8 vCPUs (AMD EPYC 9755).", "HSE06 single points in our DFT code, with a search for lower electronic states (96 atoms): 44 s on one H100.", "r²SCAN+rVV10 single points in our DFT code, with a search for lower electronic states (96 atoms): 234 s on 8 vCPUs (AMD EPYC 9755)."]}